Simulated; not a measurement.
{"material": "AlN with Y on 25% of the cation sites, with the dopants in quasi-random arrangement 4, stress-free", "series": ["AlN with 12 Y on cation sites, in a cell of 48 formula units, stress-free: the dopants' arrangement changes", "AlN with 12 X on cation sites, in a cell of 48 formula units, with the dopants in quasi-random arrangement 4, stress-free: the element X changes", "AlN with n Y on cation sites, in a cell of 48 formula units, with the dopants in quasi-random arrangement 4, stress-free: the number n changes"], "method": "Plane-wave PAW DFT in our DFT code, with static nuclei, in a neutral periodic cell of 48 formula units, Al36Y12N48. Structures were searched with the learned potential PET-MAD, which also proposed the steps, and relaxed on r²SCAN+rVV10's forces at the k-point (¼, ¼, ¼). Values in r²SCAN, PBEsol and LDA are each relaxed again in that functional, on its own lattice, and HSE06's are single points on the r²SCAN+rVV10 structures. Energies, gaps and charges are taken on four k-points that include Γ, after a search for lower electronic states, which also tries spin in the main method, and in the others if the gap is narrow. A gap is between the last filled and the first empty level there, a defect's included. The smooth cutoff is centred at 570 eV, or 510 eV in HSE06. The cell's size and c/a are free, and it keeps its hexagonal or cubic shape. The cations are in one fixed quasi-random arrangement. Coordinations are Hoppe's effective ones, with their weighted bond lengths. The layered structure is the wurtzite's own cell, relaxed with each column's mean buckling held at zero, so it needn't be a minimum. Rock salt and zinc blende have a quasi-random arrangement of their own. Two cells' levels are lined up by the mean electrostatic potential at their N atoms. There is no vibrational, surface or interface energy.", "known_errors": ["The checks against measurements give mean differences, for r²SCAN+rVV10 unless another method is named. Our marks were set beforehand. A value's is in brackets, and changes between compositions or stresses have to be within 50% of their size, with 80% going the right way.", "The lattice constant a, against AlScN and GaScN films: 0.8% off on 13 values (mark 1%); the changes are 31% off; 9 of 9 go the right way. This met our marks.", "The ratio c/a, against AlScN, AlBN, GaScN and ZnMgO films: 0.9% off on 20 values (mark 1.5%); the changes are 33% off; 12 of 12 go the right way. This met our marks.", "The HSE06 gap, against AlScN, AlBN, AlYN and ZnMgO films: 12% off on 13 values (mark 10%); the changes are 39% off; 7 of 8 go the right way. This missed our marks.", "The dopant's share past which rock salt is lower than wurtzite, against where it first appears in films: 33% off on 4 values (mark 25%). This missed our marks. It's 49% against 35 to 40% in AlScN, 37% against 58% in ZnMgO, and 19% against 30% in AlCrN.", "Other dopants weren't checked, nor the effects of vacancies or strain.", "VASP's r²SCAN+rVV10 differs by 1% on 7 energies (of 339 meV per formula unit on average).", "In undoped crystals, on 33 energies (of 350 meV per formula unit on average), the differences from the RPA are 3% for r²SCAN+rVV10, 5% for r²SCAN, 9% for PBEsol, 6% for LDA and 4% for HSE06.", "A doped cell's stress-free phases are searched twice, the second time harder. So a lower form may remain.", "Another quasi-random arrangement of the dopants changed 36 energies between phases by 5% on average, and 27 meV per formula unit at most."], "energy_over_the_wurtzite_phase_meV_per_formula_unit": {"layered hexagonal (held flat)": {"r²SCAN+rVV10": 224.0, "r²SCAN": 231.7, "PBEsol": 180.6, "LDA": 182.3, "HSE06": 216.7, "methods_agree_on_the_sign": "yes"}, "rock salt": {"r²SCAN+rVV10": 339.5, "r²SCAN": 376.4, "PBEsol": 249.2, "LDA": 243.0, "HSE06": 341.2, "methods_agree_on_the_sign": "yes"}, "zinc blende": {"r²SCAN+rVV10": 111.4, "r²SCAN": 110.7, "PBEsol": 104.3, "LDA": 106.8, "HSE06": 116.2, "methods_agree_on_the_sign": "yes"}}, "lowest_of_these": {"r²SCAN+rVV10": "wurtzite", "r²SCAN": "wurtzite", "PBEsol": "wurtzite", "LDA": "wurtzite", "HSE06": "wurtzite"}, "changes": {"from": "AlN with Y on 25% of the cation sites, stress-free", "the wurtzite phase's own energy, in meV per formula unit": {"r²SCAN+rVV10": 12.5, "r²SCAN": 12.7, "PBEsol": 11.5, "LDA": 11.8, "HSE06": 12.6, "methods_agree_on_the_sign": "yes"}, "the layered hexagonal (held flat) phase's energy over the wurtzite phase's, in meV per formula unit": {"r²SCAN+rVV10": -10.2, "r²SCAN": -10.2, "PBEsol": -8.1, "LDA": -8.4, "HSE06": -9.8, "methods_agree_on_the_sign": "yes"}, "the rock salt phase's energy over the wurtzite phase's, in meV per formula unit": {"r²SCAN+rVV10": -5.5, "r²SCAN": -5.1, "PBEsol": -6.3, "LDA": -6.3, "HSE06": -5.7, "methods_agree_on_the_sign": "yes"}, "the zinc blende phase's energy over the wurtzite phase's, in meV per formula unit": {"r²SCAN+rVV10": -6.2, "r²SCAN": -6.3, "PBEsol": -5.9, "LDA": -6.0, "HSE06": -6.2, "methods_agree_on_the_sign": "yes"}, "the wurtzite phase's gap, in eV": {"r²SCAN+rVV10": -0.01, "r²SCAN": 0.0, "PBEsol": 0.03, "LDA": 0.0, "HSE06": 0.02, "methods_agree_on_the_sign": "too close to tell"}, "the wurtzite phase's last filled and first empty levels, in eV": {"HSE06": [-0.01, 0.01]}}, "phases": {"wurtzite": {"search": "PET-MAD relaxed 51 starts, of which 51 kept this phase, and r²SCAN+rVV10 refined 2.", "r²SCAN+rVV10": {"a_A": 3.288, "c_A": 5.104, "c_over_a": 1.552, "mean_u": 0.3913, "least_and_most_buckling_of_a_column_A": [0.2, 0.7], "volume_per_cation_site_A3": 23.9, "by_element": {"Al": {"coordination": 3.9, "bond_A": 1.914, "bader_charge_e": 2.49}, "Y": {"coordination": 4.0, "bond_A": 2.22, "bader_charge_e": 1.97}, "N": {"coordination": 3.5, "bond_A": 1.943, "bader_charge_e": -2.36}}}, "r²SCAN": {"a_A": 3.292, "c_A": 5.117}, "PBEsol": {"a_A": 3.293, "c_A": 5.096}, "LDA": {"a_A": 3.268, "c_A": 5.053}, "gap_eV": {"r²SCAN+rVV10": 3.35, "r²SCAN": 3.4, "PBEsol": 2.92, "LDA": 2.87, "HSE06": 4.16}}, "layered hexagonal (held flat)": {"r²SCAN+rVV10": {"a_A": 3.451, "c_A": 4.474, "c_over_a": 1.296, "mean_u": 0.5, "least_and_most_buckling_of_a_column_A": [0.0, 0.0], "volume_per_cation_site_A3": 23.07, "by_element": {"Al": {"coordination": 4.1, "bond_A": 1.96, "bader_charge_e": 2.5}, "Y": {"coordination": 4.7, "bond_A": 2.233, "bader_charge_e": 1.96}, "N": {"coordination": 3.9, "bond_A": 1.998, "bader_charge_e": -2.37}}}, "r²SCAN": {"a_A": 3.455, "c_A": 4.486}, "PBEsol": {"a_A": 3.461, "c_A": 4.448}, "LDA": {"a_A": 3.435, "c_A": 4.407}, "gap_eV": {"r²SCAN+rVV10": 1.98, "r²SCAN": 2.01, "PBEsol": 1.57, "LDA": 1.51, "HSE06": 2.68}, "last_filled_and_first_empty_levels'_shifts_from_the_wurtzite_phase_eV": {"HSE06": [1.07, -0.41]}}, "rock salt": {"search": "PET-MAD relaxed 51 starts, of which 51 kept this phase, and r²SCAN+rVV10 refined 3.", "r²SCAN+rVV10": {"a_A": 4.331, "volume_per_cation_site_A3": 20.31, "by_element": {"Y": {"coordination": 5.6, "bond_A": 2.297, "bader_charge_e": 1.98}, "Al": {"coordination": 5.1, "bond_A": 2.037, "bader_charge_e": 2.5}, "N": {"coordination": 4.8, "bond_A": 2.075, "bader_charge_e": -2.37}}}, "r²SCAN": {"a_A": 4.344}, "PBEsol": {"a_A": 4.319}, "LDA": {"a_A": 4.285}, "gap_eV": {"r²SCAN+rVV10": 2.38, "r²SCAN": 2.43, "PBEsol": 1.83, "LDA": 1.8, "HSE06": 3.09}, "last_filled_and_first_empty_levels'_shifts_from_the_wurtzite_phase_eV": {"HSE06": [0.61, -0.46]}}, "zinc blende": {"search": "PET-MAD relaxed 51 starts, of which 51 kept this phase, and r²SCAN+rVV10 refined 2.", "r²SCAN+rVV10": {"a_A": 4.581, "volume_per_cation_site_A3": 24.03, "by_element": {"Y": {"coordination": 4.0, "bond_A": 2.21, "bader_charge_e": 1.94}, "Al": {"coordination": 4.0, "bond_A": 1.918, "bader_charge_e": 2.48}, "N": {"coordination": 3.5, "bond_A": 1.946, "bader_charge_e": -2.34}}}, "r²SCAN": {"a_A": 4.588}, "PBEsol": {"a_A": 4.584}, "LDA": {"a_A": 4.547}, "gap_eV": {"r²SCAN+rVV10": 3.17, "r²SCAN": 3.2, "PBEsol": 2.69, "LDA": 2.7, "HSE06": 3.9}, "last_filled_and_first_empty_levels'_shifts_from_the_wurtzite_phase_eV": {"HSE06": [-0.08, -0.34]}}}, "r²SCAN+rVV10_structure_of_the_wurtzite_phase": {"cell_A": [[9.864, 0.0, 0.0], [0.0, 11.39, 0.0], [0.0, 0.0, 10.209]], "fractional_positions": {"Al": "0.9981 0.0019 0.9923; 0.1536 0.2517 0.0033; 0.0073 0.1643 0.2438; 0.1682 0.4234 0.2566; 0.9993 0.9920 0.5053; 0.0081 0.1680 0.7540; 0.1617 0.4161 0.7522; 0.0031 0.4952 0.9991; 0.1536 0.7544 0.9971; 0.0085 0.6599 0.2481; 0.1675 0.9227 0.2553; 0.0100 0.5069 0.5018; 0.1631 0.7515 0.4966; 0.0058 0.6646 0.7495; 0.1532 0.9110 0.7438; 0.3261 0.1660 0.2604; 0.4792 0.4117 0.2700; 0.3288 0.9928 0.5131; 0.4838 0.2532 0.5136; 0.3167 0.1712 0.7497; 0.4870 0.4256 0.7469; 0.5003 0.7562 0.9865; 0.3243 0.6649 0.2578; 0.3238 0.5104 0.5070; 0.4954 0.7482 0.5144; 0.3259 0.6796 0.7449; 0.5061 0.9097 0.7556; 0.6789 0.9984 0.0034; 0.8536 0.2476 0.9991; 0.8606 0.4101 0.2537; 0.8467 0.2505 0.5048; 0.8530 0.4180 0.7516; 0.8426 0.7469 0.9879; 0.8407 0.7454 0.5132; 0.6694 0.6697 0.7505; 0.8383 0.9105 0.7582", "Y": "0.1555 0.2531 0.4843; 0.3150 0.9900 0.9805; 0.4864 0.2497 0.9940; 0.3206 0.5219 0.9964; 0.4863 0.9082 0.2444; 0.6750 0.1916 0.2479; 0.6705 0.9982 0.4949; 0.6736 0.1744 0.7432; 0.6780 0.4983 0.9920; 0.6652 0.6565 0.2471; 0.8573 0.9064 0.2380; 0.6742 0.4815 0.4963", "N": "0.0284 0.0124 0.1752; 0.1668 0.2563 0.2115; 0.9702 0.1424 0.4282; 0.1684 0.4427 0.4409; 0.9969 0.0030 0.6929; 0.1619 0.2535 0.6993; 0.0028 0.1614 0.9396; 0.1501 0.4073 0.9387; 0.0104 0.5010 0.1881; 0.1651 0.7536 0.1939; 0.9992 0.6658 0.4397; 0.1645 0.9167 0.4460; 0.0055 0.5053 0.6896; 0.1607 0.7517 0.6823; 0.0053 0.6569 0.9368; 0.1272 0.9014 0.9246; 0.3128 0.0129 0.1987; 0.4691 0.2594 0.2083; 0.3476 0.1498 0.4494; 0.4669 0.4108 0.4566; 0.3284 0.9966 0.7081; 0.4716 0.2617 0.7020; 0.2992 0.1730 0.9313; 0.4914 0.4274 0.9270; 0.3293 0.5032 0.2138; 0.4746 0.7265 0.1677; 0.3326 0.6717 0.4472; 0.4784 0.9038 0.4630; 0.3233 0.5112 0.7002; 0.4991 0.7466 0.6998; 0.3247 0.7086 0.9257; 0.5224 0.9171 0.9458; 0.6721 0.0022 0.1959; 0.8717 0.2613 0.1798; 0.6646 0.2017 0.4801; 0.8769 0.4026 0.4377; 0.6720 0.9807 0.7090; 0.8660 0.2622 0.6872; 0.6909 0.1628 0.9671; 0.8596 0.4032 0.9341; 0.6692 0.4598 0.2306; 0.8551 0.7237 0.1691; 0.6670 0.6804 0.4641; 0.8557 0.8975 0.4554; 0.6735 0.4973 0.7194; 0.8411 0.7459 0.7023; 0.6698 0.6869 0.9370; 0.8384 0.9145 0.9517"}}, "run_times": ["one phase's search with PET-MAD, and its r²SCAN+rVV10 relaxations in our DFT code, 6 runs (96 atoms): 115 to 404 s each on 8 vCPUs (AMD EPYC, AMD EPYC 9755).", "one route's r²SCAN+rVV10 relaxations and elastic bands in our DFT code, with starts and steps from PET-MAD (96 atoms): 513 s on 8 vCPUs (AMD EPYC 9755).", "r²SCAN+rVV10 single points in our DFT code, with a search for lower electronic states and Bader charges (96 atoms): 846 s on 8 vCPUs (AMD EPYC 9755).", "the phases, bands and saddle relaxed again in r²SCAN, in our DFT code, with steps from PET-MAD (96 atoms): 505 s on 8 vCPUs (AMD EPYC 9755).", "r²SCAN single points in our DFT code, with a search for lower electronic states (96 atoms): 396 s on 8 vCPUs (AMD EPYC 9755).", "the phases, bands and saddle relaxed again in PBEsol, in our DFT code, with steps from PET-MAD (96 atoms): 520 s on 8 vCPUs (AMD EPYC 9755).", "PBEsol single points in our DFT code, with a search for lower electronic states (96 atoms): 94 s on 8 vCPUs (AMD EPYC 9755).", "the phases, bands and saddle relaxed again in LDA, in our DFT code, with steps from PET-MAD (96 atoms): 439 s on 8 vCPUs (AMD EPYC 9755).", "LDA single points in our DFT code, with a search for lower electronic states (96 atoms): 64 s on 8 vCPUs (AMD EPYC 9755).", "HSE06 single points in our DFT code, with a search for lower electronic states (96 atoms): 32 s on one H100."]}